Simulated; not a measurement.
{"formula": "PbMgO3", "space_group": "R3c", "property": "band gap", "method": {"name": "HSE06, without phonons or spin–orbit coupling, but for the values that name the coupling", "program": "our DFT code", "known_error": "In our tests on 150 semiconductors to which it gave 1 to 4 eV, HSE06 missed the measured gap by 0.3 eV on average, and was up to about 1 eV too narrow in ionic ones."}, "notes": ["HSE06's band edges were sought on its k-mesh, at points where the ground state's bands lie at or near their edges, and where its own levels pointed to a narrower gap. So a place that symmetry doesn't fix is usually taken from those bands, and is only rough.", "The change that spin–orbit coupling makes to the gap is from HSE06 made self-consistent with it.", "Coordinates of k are in the reciprocal axes of the conventional cell."], "caution": "The crystal's structure or ground state is in some doubt; see the notes after the results.", "values": {"band_gap_eV": 2.07, "gap_type": "indirect, but nearly direct", "valence_top_at": "near k = (0.17, 0.17, 0)", "conduction_bottom_at": "Γ", "least_direct_gap_eV": 2.1, "least_direct_gap_at": "Γ", "band_gap_with_spin_orbit_eV": 2.07, "least_direct_gap_with_spin_orbit_eV": 2.09}, "structure": {"cell": {"a": 5.397, "c": 14.343}, "sites": [["Pb", "6a", 0, 0, 0], ["Mg", "6a", 0, 0, 0.2129], ["O", "18b", 0.0463, 0.3593, 0.2786]], "relaxed_in": "r²SCAN", "starting_structure": "a calculated one, made by putting other elements into a structure from the Materials Project or the Crystallography Open Database and relaxing it with the learned potential PET-OMat"}, "ground_state": {"method": "r²SCAN", "program": "our DFT code", "energy_above_hull_meV_per_atom": 0, "band_gap_eV": 1.34, "band_gap_with_spin_orbit_eV": 1.34, "magnetic_order": "none"}, "notes_on_the_results": {"notes": ["The remaining notes are on the crystal's structure and ground state.", "Only estimates put some other structures of this formula higher, so one may still be lower. They rest partly on a stored DFT result in VASP's r²SCAN, shifted by a fit to the scale of our DFT code's r²SCAN, and partly on structures that a learned potential relaxed, and DFT didn't."]}, "run_times": {"this_property": ["Our DFT code, HSE06 single point with band energies, 2 runs (10 atoms): 15 s (3×3×3 k-mesh, bands at 1 k-point) and 49 s (5×5×5 k-mesh, bands at 4 k-points) on 16 vCPUs.", "Our DFT code, HSE06+SOC single point with band energies (10 atoms, 3×3×3 k-mesh, bands at 1 k-point): 56 s on 16 vCPUs (Intel Xeon).", "Together these used 32 vCPU-minutes."]}}